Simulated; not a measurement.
{"formula": "Eu2NbVO6", "space_group": "P2_1/c", "property": "orbital make-up of the electronic states", "method": {"name": "r²SCAN+U (U = 1 eV on V), with Löwdin's projections of the states", "program": "our DFT code", "known_error": "In our tests on eleven compounds of Cr to Ni, VASP's U, which acts on other orbitals than our DFT code's, gave the d states 1 to 9 points more of the valence edge, in one made the lowest empty state another band's, and moved the d states' centre up by up to 0.4 eV and the anion's p down by up to 0.6 in the five where those were compared, while another choice of orbitals often changes a share by 10 to 60% of itself."}, "notes": ["Our DFT code projects the states on free atoms' orbitals, made orthogonal by Löwdin's method, and our own script averages over energy, so counts and shares are approximate.", "A shell's centre is the mean energy of the middle 80% of its filled states, over all its element's atoms, and its marks are the means around their 10% and 90% points. Its count includes its share of the bonds, so a formally empty shell has one too.", "What a shell has below the lowest energy that is counted, as in the 2s bands of N, O and F, is left out, so its count can be short.", "Energies are from the valence-band top, and states are counted down to −12 eV. A shell may have gaps between its marks, so its centre is a mean and needn't be a level. Weight in a distant band can pull a mark far out, and the centre too.", "The U lowers the filled states of the shell that it acts on and raises the empty ones, so these figures depend on its size.", "The shares of the highest filled and the lowest empty state are means over any states that are degenerate with them. Those within 0.3 eV can differ, since a flatter band nearby can outweigh that state.", "The rest of the states lies in shells that aren't named, such as most elements' outer s, or in no orbital, as between the atoms. Most metals' empty p shells aren't projected on, so their neighbours' counts and shares take in part of that weight.", "The d shell of Eu is wide enough to take in part of the neighbours' states, so its weight in the filled states can be too high.", "These states are calculated without spin–orbit coupling, which would split Eu 4f.", "The remaining notes are on the crystal's structure and ground state.", "r²SCAN can make the volume of a compound of divalent Eu 5% too small.", "r²SCAN puts europium's filled 4f states too high, so the real gap may be much wider than r²SCAN's.", "r²SCAN+U can choose the wrong magnetic order, or give one to a crystal that really has none."], "caution": "The crystal's structure or ground state is in some doubt; see the notes after the results.", "structure": {"cell": {"a": 5.559, "b": 5.65, "c": 9.636, "beta": 125.02}, "sites": [["Eu", "4e", 0.263, 0.0445, 0.7527], ["Nb", "2a", 0, 0, 0], ["V", "2d", 0.5, 0, 0.5], ["O", "4e", 0.1713, 0.0176, 0.2468], ["O", "4e", 0.2501, 0.7177, 0.0412], ["O", "4e", 0.323, 0.2094, 0.039]], "relaxed_in": "r²SCAN+U (U = 1 eV on V)", "starting_structure": "a guess, made by putting other elements into another crystal's structure, and relaxing or resizing it with learned potentials"}, "values": {"filled_shells": {"Eu 5d": {"electrons_per_atom": 0.9, "centre_eV": -5.4, "lower_mark_eV": -7.0, "upper_mark_eV": -3.4}, "Eu 4f": {"electrons_per_atom": 6.7, "centre_eV": -0.38, "lower_mark_eV": -0.6, "upper_mark_eV": -0.2}, "Nb 4d": {"electrons_per_atom": 2.6, "centre_eV": -6.35, "lower_mark_eV": -7.2, "upper_mark_eV": -2.9}, "V 3d": {"electrons_per_atom": 3.2, "centre_eV": -2.36, "lower_mark_eV": -6.3, "upper_mark_eV": -0.4}, "O 2p": {"electrons_per_atom": 4.9, "centre_eV": -5.04, "lower_mark_eV": -6.9, "upper_mark_eV": -3.6}}, "shares_within_0.3_eV_of_the_valence_band_top_percent": {"Eu 4f": 93, "V 3d": 3, "O 2p": 2, "Nb 4d": 1}, "shares_within_0.3_eV_of_the_conduction_band_bottom_percent": {"Eu 4f": 54, "V 3d": 35, "O 2p": 7, "Nb 4d": 3, "Eu 5d": 1, "the rest": 1}, "shares_of_the_highest_filled_state_percent": {"Eu 4f": 97, "O 2p": 2}, "shares_of_the_lowest_empty_state_percent": {"Eu 4f": 75, "V 3d": 15, "Nb 4d": 5, "O 2p": 4}}, "ground_state": {"method": "r²SCAN+U", "program": "our DFT code", "energy_above_hull_meV_per_atom": 0, "magnetic_order": "antiferromagnetic"}, "notes_on_the_results": {"notes": ["The remaining notes are on the crystal's structure and ground state.", "The lowest calculated mixture of competing phases rests on the fitted energy of V, with which that metal's compounds are usually off by 0.1 eV for each of its atoms, and seldom by over 0.3. Alloys and other metal-rich compounds of V are left out in r²SCAN+U, and one of them might lower the mixture.", "The electrons with a U may settle in several states, and this is the lowest that a search found in this cell."]}, "run_times": {"this_property": ["Our DFT code, r²SCAN+U single point with density of states (20 atoms, 120 k-points, 700-point k-mesh for the density of states, spin-polarised): 4.2 min on 16 vCPUs (AMD EPYC)."]}}